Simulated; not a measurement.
{"series": "Ions by the loss of NH2 from GaClₙ(NH2), in the gas", "what_changes": "the number of Cl ligands, n", "about": "These values are gathered from the members' own records, and the series may have further members that aren't given here. A pair of members is compared in the methods that have both. The methods disagree on it if two put it in opposite orders, each by more than any stated margin, and it's otherwise too close to tell if one is within that margin. Signs are counted likewise. A percentage is null where the mean size is within the margin. Agreement between methods doesn't show that they're right.", "quantities": [{"quantity": "the threshold at 0 K of dissociative attachment, with the electron on what is lost, in eV", "methods_and_checks": ["A threshold is the least energy that an electron has to bring for the parts at rest, with no barrier or resonance calculated, and a negative one means that the step gives out energy. Single points in PySCF, in a triple-zeta basis with diffuse functions (quadruple zeta for CCSD(T)), on ωB97X-D3(BJ) structures, with a shared spin–orbit shift and, unless the value is vertical, zero-point energy. A member may never have been made. Each ion has the lowest form that any start reached. Other isomers weren't searched for, and may lie lower. Thresholds of attachment aren't checked against measurements."], "members": [{"member": "e⁻ + Ga(NH2) → Ga + NH2⁻", "ωB97M-V": 2.99, "PBE0-D3(BJ)": 3.04, "r²SCAN-D4": 3.04, "B2GP-PLYP-D3(BJ)": 3.04, "CCSD(T)": 2.97}, {"member": "e⁻ + GaCl(NH2) → GaCl + NH2⁻", "ωB97M-V": 0.62, "PBE0-D3(BJ)": 0.82, "r²SCAN-D4": 0.88, "B2GP-PLYP-D3(BJ)": 0.72, "CCSD(T)": 0.64}, {"member": "e⁻ + GaCl2(NH2) → GaCl2 + NH2⁻", "ωB97M-V": 3.0, "PBE0-D3(BJ)": 3.0, "r²SCAN-D4": 2.93, "B2GP-PLYP-D3(BJ)": 3.04, "CCSD(T)": 3.06}], "agreement": {"margin": 0.05, "all methods": {"on_each_member's_sign": {"agree": 3, "disagree": 0}, "on_each_pair's_order": {"agree": 2, "disagree": 1}}, "PBE0-D3(BJ) against ωB97M-V": {"on_each_member's_sign": {"agree": 3, "disagree": 0}, "on_each_pair's_order": {"agree": 2, "disagree": 0, "too_close_to_tell": 1}, "mean_difference": 0.0833, "mean_absolute_difference_as_percent_of_the_mean_size": 3.8, "mean_absolute_difference_in_changes_between_members_as_percent_of_their_mean_size": 8.4}, "r²SCAN-D4 against ωB97M-V": {"on_each_member's_sign": {"agree": 3, "disagree": 0}, "on_each_pair's_order": {"agree": 2, "disagree": 0, "too_close_to_tell": 1}, "mean_difference": 0.08, "mean_absolute_difference_as_percent_of_the_mean_size": 5.7, "mean_absolute_difference_in_changes_between_members_as_percent_of_their_mean_size": 13.9}, "B2GP-PLYP-D3(BJ) against ωB97M-V": {"on_each_member's_sign": {"agree": 3, "disagree": 0}, "on_each_pair's_order": {"agree": 2, "disagree": 0, "too_close_to_tell": 1}, "mean_difference": 0.0633, "mean_absolute_difference_as_percent_of_the_mean_size": 2.9, "mean_absolute_difference_in_changes_between_members_as_percent_of_their_mean_size": 2.5}, "CCSD(T) against ωB97M-V": {"on_each_member's_sign": {"agree": 3, "disagree": 0}, "on_each_pair's_order": {"agree": 2, "disagree": 0, "too_close_to_tell": 1}, "mean_difference": 0.02, "mean_absolute_difference_as_percent_of_the_mean_size": 1.5, "mean_absolute_difference_in_changes_between_members_as_percent_of_their_mean_size": 3.4}}}, {"quantity": "the threshold at 0 K of dissociative ionisation, in eV", "methods_and_checks": ["A threshold is the least energy that an electron has to bring for the parts at rest, with no barrier or resonance calculated, and a negative one means that the step gives out energy. Single points in PySCF, in a triple-zeta basis with diffuse functions (quadruple zeta for CCSD(T)), on ωB97X-D3(BJ) structures, with a shared spin–orbit shift and, unless the value is vertical, zero-point energy. A member may never have been made. Each ion has the lowest form that any start reached. Other isomers weren't searched for, and may lie lower. The check that follows covers only the members that are marked as within it. On 16 measured thresholds of dissociative ionisation (of halomethanes, three hydrides and three carbonyls), ωB97M-V is off by a mean of 0.25 eV (2.1%), which passes the limit of 3% that was set beforehand, as do its trends."], "members": [{"member": "e⁻ + Ga(NH2) → Ga⁺ + NH2 + 2 e⁻", "ωB97M-V": 9.58, "PBE0-D3(BJ)": 9.61, "r²SCAN-D4": 9.73, "B2GP-PLYP-D3(BJ)": 9.63, "CCSD(T)": 9.67}, {"member": "e⁻ + GaCl(NH2) → GaCl⁺ + NH2 + 2 e⁻", "ωB97M-V": 11.22, "PBE0-D3(BJ)": 11.18, "r²SCAN-D4": 11.24, "B2GP-PLYP-D3(BJ)": 11.21, "CCSD(T)": 11.3}, {"member": "e⁻ + GaCl2(NH2) → GaCl2⁺ + NH2 + 2 e⁻", "ωB97M-V": 11.8, "PBE0-D3(BJ)": 11.72, "r²SCAN-D4": 11.73, "B2GP-PLYP-D3(BJ)": 11.79, "CCSD(T)": 11.9}], "agreement": {"margin": 0.05, "all methods": {"on_each_member's_sign": {"agree": 3, "disagree": 0}, "on_each_pair's_order": {"agree": 3, "disagree": 0}}, "PBE0-D3(BJ) against ωB97M-V": {"on_each_member's_sign": {"agree": 3, "disagree": 0}, "on_each_pair's_order": {"agree": 3, "disagree": 0}, "mean_difference": -0.03, "mean_absolute_difference_as_percent_of_the_mean_size": 0.5, "mean_absolute_difference_in_changes_between_members_as_percent_of_their_mean_size": 5.0}, "r²SCAN-D4 against ωB97M-V": {"on_each_member's_sign": {"agree": 3, "disagree": 0}, "on_each_pair's_order": {"agree": 3, "disagree": 0}, "mean_difference": 0.0333, "mean_absolute_difference_as_percent_of_the_mean_size": 0.7, "mean_absolute_difference_in_changes_between_members_as_percent_of_their_mean_size": 9.9}, "B2GP-PLYP-D3(BJ) against ωB97M-V": {"on_each_member's_sign": {"agree": 3, "disagree": 0}, "on_each_pair's_order": {"agree": 3, "disagree": 0}, "mean_difference": 0.01, "mean_absolute_difference_as_percent_of_the_mean_size": 0.2, "mean_absolute_difference_in_changes_between_members_as_percent_of_their_mean_size": 2.7}, "CCSD(T) against ωB97M-V": {"on_each_member's_sign": {"agree": 3, "disagree": 0}, "on_each_pair's_order": {"agree": 3, "disagree": 0}, "mean_difference": 0.09, "mean_absolute_difference_as_percent_of_the_mean_size": 0.8, "mean_absolute_difference_in_changes_between_members_as_percent_of_their_mean_size": 0.9}}}, {"quantity": "the threshold at 0 K of dissociative attachment, with the electron on what remains, in eV", "methods_and_checks": ["A threshold is the least energy that an electron has to bring for the parts at rest, with no barrier or resonance calculated, and a negative one means that the step gives out energy. Single points in PySCF, in a triple-zeta basis with diffuse functions (quadruple zeta for CCSD(T)), on ωB97X-D3(BJ) structures, with a shared spin–orbit shift and, unless the value is vertical, zero-point energy. A member may never have been made. Each ion has the lowest form that any start reached. Other isomers weren't searched for, and may lie lower. Thresholds of attachment aren't checked against measurements."], "members": [{"member": "e⁻ + Ga(NH2) → Ga⁻ + NH2", "note": "One determinant may give only part of the spin–orbit lowering of the free Ga⁻, so thresholds that produce it may be too high.", "ωB97M-V": 3.49, "PBE0-D3(BJ)": 3.24, "r²SCAN-D4": 3.15, "B2GP-PLYP-D3(BJ)": 3.51, "CCSD(T)": 3.44}, {"member": "e⁻ + GaCl(NH2) → GaCl⁻ + NH2", "ωB97M-V": 1.14, "PBE0-D3(BJ)": 1.09, "r²SCAN-D4": 1.09, "B2GP-PLYP-D3(BJ)": 1.21, "CCSD(T)": 1.17}, {"member": "e⁻ + GaCl2(NH2) → GaCl2⁻ + NH2", "ωB97M-V": 0.56, "PBE0-D3(BJ)": 0.57, "r²SCAN-D4": 0.52, "B2GP-PLYP-D3(BJ)": 0.66, "CCSD(T)": 0.68}], "agreement": {"margin": 0.05, "all methods": {"on_each_member's_sign": {"agree": 3, "disagree": 0}, "on_each_pair's_order": {"agree": 3, "disagree": 0}}, "PBE0-D3(BJ) against ωB97M-V": {"on_each_member's_sign": {"agree": 3, "disagree": 0}, "on_each_pair's_order": {"agree": 3, "disagree": 0}, "mean_difference": -0.0967, "mean_absolute_difference_as_percent_of_the_mean_size": 6.0, "mean_absolute_difference_in_changes_between_members_as_percent_of_their_mean_size": 8.9}, "r²SCAN-D4 against ωB97M-V": {"on_each_member's_sign": {"agree": 3, "disagree": 0}, "on_each_pair's_order": {"agree": 3, "disagree": 0}, "mean_difference": -0.143, "mean_absolute_difference_as_percent_of_the_mean_size": 8.3, "mean_absolute_difference_in_changes_between_members_as_percent_of_their_mean_size": 10.2}, "B2GP-PLYP-D3(BJ) against ωB97M-V": {"on_each_member's_sign": {"agree": 3, "disagree": 0}, "on_each_pair's_order": {"agree": 3, "disagree": 0}, "mean_difference": 0.0633, "mean_absolute_difference_as_percent_of_the_mean_size": 3.7, "mean_absolute_difference_in_changes_between_members_as_percent_of_their_mean_size": 2.7}, "CCSD(T) against ωB97M-V": {"on_each_member's_sign": {"agree": 3, "disagree": 0}, "on_each_pair's_order": {"agree": 3, "disagree": 0}, "mean_difference": 0.0333, "mean_absolute_difference_as_percent_of_the_mean_size": 3.9, "mean_absolute_difference_in_changes_between_members_as_percent_of_their_mean_size": 5.8}}}]}